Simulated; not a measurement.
{"formula": "KF4", "space_group": "P4/mbm", "property": "effective masses", "method": {"name": "r²SCAN without spin–orbit coupling or phonons, as the bare bands' conductivity masses, averaged over each edge's carriers at 300 K", "program": "The DFT code and BoltzTraP2 26.3.1"}, "notes": ["A carrier's mass is the harmonic mean over directions.", "The distance to the next band is the least at one k-point, among the states within 0.1 eV of the edge.", "The remaining notes are on the crystal's structure and ground state.", "DFT overbinds the F₃⁻ ion. In our test of the free ion, F⁻ and F₂ bind by 1.03 eV in CCSD(T), but by 1.76 in r²SCAN and 1.24 in HSE06. So a crystal that holds it can seem more stable than it is, by about that difference for each ion. In our tests on three salts of Br₃⁻ and I₃⁻, which are measured from the solid halogens, r²SCAN and HSE06 differed by under 0.1 eV, against 0.6 to 0.7 for those of F₃⁻.", "The gap of a halide in r²SCAN is typically 25 to 35% too narrow, by our tests."], "caution": "Some of these results are doubtful; see the notes after them.", "structure": {"cell": {"a": 9.257, "c": 3.833}, "sites": [["K", "4g", 0.2254, 0.7254, 0], ["F", "4e", 0, 0, 0.1828], ["F", "4h", 0.3877, 0.8877, 0.5], ["F", "8j", 0.0157, 0.7452, 0.5]], "relaxed_in": "r²SCAN", "starting_structure": "a calculated one from the Alexandria database"}, "values": {"electron_mass_mₑ": 1.8, "electron_masses_by_direction_mₑ": {"in the ab plane": 5.2, "along c": 0.79}, "electron_density_of_states_mass_mₑ": 2.5, "effective_density_of_conduction_states_at_300_K_per_cm3": 9.6e+19, "conduction_bottom_at": "Z", "distance_to_the_next_conduction_band_eV": 0.0, "hole_mass_mₑ": 7.5, "hole_masses_by_direction_mₑ": {"in the ab plane": 5.5, "along c": 26}, "hole_density_of_states_mass_mₑ": 10, "effective_density_of_valence_states_at_300_K_per_cm3": 8.2e+20, "valence_top_at": "Z", "distance_to_the_next_valence_band_eV": 0.0}, "ground_state": {"method": "r²SCAN", "program": "dft", "energy_above_hull_meV_per_atom": 75, "magnetic_order": "none"}, "notes_on_the_results": {"notes": ["Two bands meet at the valence top, to within 5 meV.", "The gap of these bands, 2.21 eV, is well under HSE06's with spin–orbit coupling, 4.03, so their edges may be other states than the real ones, or have other shapes."], "on_the_method": {"known_error": "We have no test on bands as narrow as its holes', whose masses depend strongly on the functional, and whose real carriers often hop as small polarons."}}, "run_times": {"this_property": ["r²SCAN single point with band energies, 5 runs (20 atoms, 32 k-points): from 4 s (bands at 33 k-points) to 38 s (bands at 320 k-points) on 16 vCPUs, summing to 1.9 min.", "BoltzTraP2, band interpolation and Boltzmann transport (20 atoms, 10 bands, 186 irreducible k-points): 4 s on 4 vCPUs (AMD EPYC).", "Together these used 30 vCPU-minutes."]}}